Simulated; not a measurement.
{"formula": "PSI", "space_group": "P2_12_12_1", "property": "effective masses", "method": {"name": "r²SCAN+rVV10 without spin–orbit coupling or phonons, as the bare bands' conductivity masses, averaged over each edge's carriers at 300 K", "program": "The DFT code and BoltzTraP2 26.3.1", "known_error": "In our tests against HSE06 with spin–orbit coupling, r²SCAN's mean masses were 8% off for the electrons of 12 semiconductors and 13% off for the holes of nine, which were mostly too light."}, "notes": ["A carrier's mass is the harmonic mean over directions.", "The distance to the next band is the least at one k-point, among the states within 0.1 eV of the edge.", "Spin–orbit coupling on its heavy atoms can change the masses markedly.", "Spin–orbit coupling splits a degenerate valence top, and can make the holes' density-of-states mass lighter.", "Coordinates of k are in the reciprocal axes of the conventional cell.", "The remaining notes are on the crystal's structure and ground state.", "The gap in r²SCAN+rVV10 is typically 20 to 30% too narrow, by our tests.", "With spin–orbit coupling a gap in r²SCAN+rVV10 is usually too narrow, so it needn't be nearer the real one than the gap without."], "values": {"electron_mass_mₑ": 2.1, "electron_masses_by_direction_mₑ": {"along a": 1.3, "along c": 1.6, "along b": 11}, "electron_density_of_states_mass_mₑ": 4.9, "effective_density_of_conduction_states_at_300_K_per_cm3": 2.8e+20, "conduction_bottom_at": "near k = (0, 0.27, 0.42)", "distance_to_the_next_conduction_band_eV": 0.0, "hole_mass_mₑ": 1.6, "hole_masses_by_direction_mₑ": {"along c": 1.2, "along b": 1.5, "along a": 2.5}, "hole_density_of_states_mass_mₑ": 3.1, "effective_density_of_valence_states_at_300_K_per_cm3": 1.4e+20, "valence_top_at": "zone-boundary point k = (0, 0, 0.5)", "distance_to_the_next_valence_band_eV": 0.0}, "structure": {"cell": {"a": 4.501, "b": 9.148, "c": 8.469}, "sites": [["P", "4a", 0.0645, 0.1466, 0.0983], ["S", "4a", 0.2268, 0.1946, 0.8664], ["I", "4a", 0.2017, 0.4179, 0.4839]], "relaxed_in": "r²SCAN+rVV10", "starting_structure": "a calculated one from the Alexandria database"}, "ground_state": {"method": "r²SCAN+rVV10", "program": "dft", "energy_above_hull_meV_per_atom": 6, "magnetic_order": "none"}, "notes_on_the_results": {"notes": ["The conduction band comes within 0.02 eV of its bottom at the zone-boundary point k = (0, 0, 0.5) too.", "Two bands meet at the valence top, to within 5 meV."]}, "run_times": {"this_property": ["r²SCAN+rVV10 single point with band energies, 6 runs (12 atoms, 45 k-points): from 9 s (bands at 39 k-points) to 30 s (bands at 320 k-points) on 16 vCPUs, summing to 1.8 min.", "r²SCAN+rVV10 single point with band energies (12 atoms, 45 k-points, bands at 1 k-point): 17 s on 4 vCPUs (Intel Xeon).", "BoltzTraP2, band interpolation and Boltzmann transport (12 atoms, 8 bands, 653 irreducible k-points): 16 s on 4 vCPUs (Intel Xeon).", "Together these used 31 vCPU-minutes."]}}